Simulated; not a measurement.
{"formula": "Mg2InPN4", "space_group": "Pmn2_1", "property": "large polarons", "method": {"name": "r²SCAN, by Fröhlich's model and Feynman's solution of it, from the band masses, the Born charges and the vibrations at Γ", "program": "dft", "known_error": "In our tests on six simple semiconductors and halides, the electrons' coupling lay within 20% of the value that follows from measurements in five (listed by Devreese, arXiv:cond-mat/0004497) and was half of it in CuCl (whose measured phonon we took from memory), and holes, edges of d or f bands and compounds of Pb, Bi or Po weren't tested."}, "notes": ["Spin–orbit coupling is left out. Where an edge is made of the levels of In, other than s levels, it can change that carrier's mass severalfold, and the other values change with the mass.", "Masses are in electron masses, at the polar phonons' energy from each band edge, and α is the Fröhlich coupling. The model leaves out short-range forces, which can trap a carrier whatever its α.", "Here k is in the reciprocal vectors of the cell that is given.", "The remaining notes are on the crystal's structure and ground state.", "The gap in r²SCAN is typically 20 to 30% too narrow, by our tests."], "structure": {"cell": {"a": 6.433, "b": 5.662, "c": 5.23}, "sites": [["Mg", "4b", 0.2472, 0.169, 0], ["In", "2a", 0, 0.3522, 0.4981], ["P", "2a", 0, 0.676, 0.9925], ["N", "2a", 0, 0.3938, 0.0828], ["N", "2a", 0, 0.6898, 0.6775], ["N", "4b", 0.2078, 0.8188, 0.1046]], "relaxed_in": "r²SCAN", "starting_structure": "a calculated one from the Alexandria database"}, "values": {"electron_frohlich_coupling": 0.742, "electron_polaron_binding_meV": 64, "electron_polaron_mass_m_e": 0.34, "hole_frohlich_coupling": null, "hole_polaron_binding_meV": null, "hole_polaron_mass_m_e": null, "mean_longitudinal_polar_phonon_meV": 85}, "ground_state": {"method": "r²SCAN", "program": "dft", "energy_above_hull_meV_per_atom": 8, "magnetic_order": "none"}, "notes_on_the_results": {"notes": ["ε∞ is 4.69 and ε₀ is 9.16, and 1/ε∞ − 1/ε₀, as a mean over directions, is 0.104. The longitudinal polar modes that screen most lie between 53 and 121 meV.", "Electrons, at Γ: the conductivity mass is 0.30, and α uses ⟨√m⟩² = 0.30. Summed over the polar modes, α is 0.74, and with a mean phonon of 85 meV the length √(ħ/2mω) is 12.1 Å. The polaron is bound by 63.9 meV, and its mass is 0.34.", "Holes, at Γ: the conductivity mass is 1.8, and α uses ⟨√m⟩² = 3.0. Summed over the polar modes, α is 2.35, and with a mean phonon of 85 meV the length √(ħ/2mω) is 3.9 Å. The polaron is bound by 207 meV, and its mass is 4.0. With the band's anisotropy, the coupling is taken to add to the polaron's mass as α = 3.50 would in a round band. By direction and band, the masses run from about 0.72 to 11 or more, so one mass stands for them only roughly. So heavy a carrier, with so short a length, may really be a small polaron, which this model doesn't describe. None of these numbers for the holes counts as a value, since in r²SCAN another valley at the zone-boundary point k = (0, 0.5, 0), or a flat stretch of the band, lies within 0.05 eV of their edge, and the model leaves that out."]}, "run_times": {"this_property": ["r²SCAN DFPT Γ-point phonons, permittivity and Born charges with their ground state (16 atoms, 96 k-points, further k-points of its own for the field's response): 52 s on 16 vCPUs (AMD EPYC).", "r²SCAN single point with band energies, 3 runs (16 atoms, 48 k-points): from 12 s (bands at 4 k-points) to 24 s (bands at 56 k-points) on 4 vCPUs (AMD EPYC), summing to 49 s.", "Together these used 17 vCPU-minutes."]}}